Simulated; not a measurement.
{"subject": "A step of wet etching: the Si–O bond of SiH(SiH₃)₂–OH, attacked in water by HF, with 3 further water molecules", "context": "The cluster is a free molecule that stands for one site of silicon, with no lattice to hold it. The etchant is met in dilute HF. Clusters and etchants are crossed systematically, so this needn't be a workable etch, and one step's rate isn't a film's etch rate.", "cluster_smiles": "[SiH3][SiH:1]([SiH3])[OH:2]", "etchant_smiles": "[FH:3]", "numbered_atoms": "1 is the centre, 2 leaves it, and 3 or an atom like it attacks. Protons on N, O, S and halogens are free to move, so the names are of the starting forms.", "total_charge": 0, "method": {"search": "A learned potential (OrbMol-v2), with a correction for the solvent that we fitted to DFT, searched at random for the complexes, intermediates and saddles, with protons passing directly or by way of the other molecules. It kept only paths on which the named etchant breaks the named bond, though a water may bind the centre too, and which leave the cluster's other bonds whole. So an attack by another of the molecules, on another bond or on a capping group may be faster. Most of that search ran on a quicker network that we taught to copy the potential, which then refined the lowest. All structures are closed shells, so no path by way of radicals, or of the solid's own electrons and holes, was searched.", "structures_and_vibrations": "B3LYP-D4 in PySCF, in a C-PCM continuum of water with SMD's radii (but at least 2 Å for metals), then converged the lowest candidates, followed each saddle downhill to both its ends by relaxations in short steps, and gave the vibrations, by differences of its forces. Its basis is def2-SVP on H to F, and def2-TZVP on heavier atoms without the main groups' f functions, with diffuse functions on N, chalcogens and halogens. Every structure, vibration and energy here is from DFT or beyond. ", "energies": "Final energies are single points by PySCF, in the def2-TZVPD basis with density fitting, in SMD's continuum of water at 25 °C, with SMD18's radii for Br and I and at least 2 Å for each metal. Elements past Kr have def2's scalar-relativistic core potentials, and there is no other relativity, no spin–orbit coupling and no counterpoise correction. The second continuum is C-PCM, with 1.2 times the van der Waals radii (1.32 Å for H, and at least 2.4 Å for metals) and no surface tensions. The values in a vacuum are on the same structures. There most ions with two or more negative charges don't bind their last electrons, which only the basis holds in. CCSD(T) is a composite estimate of its basis limit in a vacuum, with ωB97M-V's solvation energy added: Hartree–Fock in quadruple zeta, MP2's correlation extrapolated from triple and quadruple zeta (both by PySCF), and Psi4's DLPNO-CCSD(T) less its local MP2 in triple zeta, with its normal cut-offs, but for a tight one on pairs and looser ones on triples. The bases are jun-cc-pV(n+d)Z for H, B to F and Al to Cl, cc-pwCVnZ for the d block, and aug-cc-pwCVnZ less its highest diffuse shell for the heavier p block, with core potentials from Cu on. The d block's outer cores and the heavier p block's d shells are correlated, and other cores are frozen. On 14 small reactions of ours, the local approximation was 0.014 eV (0.6% of their mean size) from canonical CCSD(T) on average, and at most 0.04 eV (3%), and bound every complex a little too weakly.", "charges_and_bond_orders": "Charges, Wiberg's bond orders (both in intrinsic atomic orbitals) and frontier levels are ωB97M-V's in SMD. Atoms are numbered by their lines in that point's own structure, and angles are in degrees.", "free_energies": "A free energy adds to each method's energy the zero-point and thermal terms of a rigid rotor and harmonic oscillator, with Grimme's free-rotor entropy for soft modes, at 1 mol/L. Each state is the lowest arrangement that was found for it, with no symmetry number or entropy of conformers, so values are for one bond. Changes of conformer and of hydrogen bonds, the moves of protons away from an intermediate's centre or within the reactants' and products' complexes, and a metal's uptake of water are all taken to be fast.", "barriers_and_rates": "The barrier is the largest rise in free energy along the path, from the separate reactants, their complex, or any intermediate that is reached before that rise's top. B3LYP-D4, with estimated thermal terms, judges which minima off the path are so reached. But where such a minimum seemed deep enough to raise the barrier, and its way in lay within about 30 kJ/mol of that top, ωB97M-V at 25 °C settles it for all methods. Every method's barrier is along the path that is lowest by ωB97M-V, which needn't be its own lowest. Rates are Eyring's, with no tunnelling or recrossing. The continuum is that of pure water at 25 °C at every temperature, which is a rough stand-in for a hot or concentrated bath, and its own entropy is counted in the energy. Bringing molecules together costs a gas's entropy here, so a barrier from the separate reactants probably grows too fast with temperature, by roughly 15 kJ/mol in 100 K, and these rates give no reliable activation energy."}, "known_errors": "These calculations missed their check against measurements, in every method. On 31 measured rates of molecules in water, ωB97M-V's barriers are 13 kJ/mol (17%) off on average, which is over a hundredfold in rate. It orders 49 of 53 clearly different pairs of molecules' rates rightly, but its differences are about as far off as the measured ones are large. Against 19 etch rates of Si, Ge and their compounds, each taken as one site's barrier, it's 27 kJ/mol (30%) off, and orders only 16 of 21 clear pairs rightly, so it doesn't predict selectivities. Its 22 activation energies are 30 kJ/mol (51%) too low on average. No molecule tested an oxidation, fluoride's attack on Si, or any bond of Si or Ge but Si–O, and nothing tested HfO₂, ZrO₂, a low-k film or any III–V compound but AlN. For Si–O bonds, ωB97M-V's barriers are 13 kJ/mol (19%) too high on average for four methylsiloxanes with H₃O⁺ and OH⁻, but 30 (30%) too low against six etch rates of silica. In our own tests, three new searches in place of the one, with an earlier and less thorough way of following them up, moved 102 barriers by 4 kJ/mol (6%) on average, 13 of them by over 10, and by at most 26. Converging and vibrating the structures again in a triple-zeta basis on every atom moved 21 smaller cases' barriers by 1.2 kJ/mol (1.4%) on average, and by at most 4. The forces leave out the grid's response. Adding it, on a finer grid, moved 34 structures' free energies by 0.3 kJ/mol on average (0.4% of a typical barrier), and by at most 3.", "separate_reactants": {"about": "The zero of every level is the cluster alone at 1 mol/L, and the etchant together with its waters at 1 mol/L, each in the continuum.", "cluster": {"centre": "Si2", "centre's_charge": 0.7, "centre's_neighbours": [{"atoms": "Si2–O1", "group": "OH, which leaves", "length_ang": 1.676, "bond_order": 0.74, "charge": -0.91, "hydrogen_bonds_accepted": 0}, {"atoms": "Si2–Si3", "group": "SiH₃", "length_ang": 2.355, "bond_order": 0.96, "charge": 0.35, "angle_from_the_leaving_atom": 112}, {"atoms": "Si2–Si4", "group": "SiH₃", "length_ang": 2.355, "bond_order": 0.96, "charge": 0.35, "angle_from_the_leaving_atom": 112}, {"atoms": "Si2–H6", "group": "H", "length_ang": 1.486, "bond_order": 0.93, "charge": -0.14, "angle_from_the_leaving_atom": 104}], "highest_filled_eV": -9.28, "lowest_empty_eV": 0.769}, "etchant_with_its_waters": {"molecules": "HF + 3 H₂O", "highest_filled_eV": -11.694}}, "mechanism": "associative: the centre takes a new group, and the bond breaks afterwards", "lowest_path_found": [{"point": "the reactants' complex", "molecules": "Si₃H₈O + HF + 3 H₂O", "free_energy_at_25_C_kJ_per_mol": {"ωB97M-V": 22.3, "PBE0-D3(BJ)": 17.1, "r²SCAN-D4": 18.5, "LC-ωPBE-D3(BJ)": 20.6, "CCSD(T)": 24.5, "ωB97M-V in C-PCM": 24.1}, "energy_without_thermal_terms_by_ωB97M-V_kJ_per_mol": -31.5, "centre": "Si2", "centre's_charge": 0.68, "centre's_neighbours": [{"atoms": "Si2–O4", "group": "OH, which leaves", "length_ang": 1.671, "bond_order": 0.75, "charge": -0.9, "hydrogen_bonds_accepted": 1}, {"atoms": "Si2–Si1", "group": "SiH₃", "length_ang": 2.349, "bond_order": 0.98, "charge": 0.37, "angle_from_the_leaving_atom": 107}, {"atoms": "Si2–Si3", "group": "SiH₃", "length_ang": 2.355, "bond_order": 0.96, "charge": 0.34, "angle_from_the_leaving_atom": 111}, {"atoms": "Si2–H12", "group": "H", "length_ang": 1.492, "bond_order": 0.91, "charge": -0.15, "angle_from_the_leaving_atom": 110}]}, {"point": "saddle 1", "what": "Between the two ends of its descents, Si2–F5 forms, H17 moves from F5 to O7 and H21 moves from O7 to O8.", "unstable_mode_per_cm": "431i", "that_mode_mostly_changes": ["O7–H21", "O8–H21"], "free_energy_at_25_C_kJ_per_mol": {"ωB97M-V": 55.5, "PBE0-D3(BJ)": 58.1, "r²SCAN-D4": 50.4, "LC-ωPBE-D3(BJ)": 55.5, "CCSD(T)": 73.2, "ωB97M-V in C-PCM": 63.8}, "energy_without_thermal_terms_by_ωB97M-V_kJ_per_mol": 1.9, "note": "By ωB97M-V, with the thermal terms, it lies under a neighbouring minimum, and so is no barrier from that side.", "centre": "Si2", "centre's_charge": 0.71, "centre's_neighbours": [{"atoms": "Si2–O4", "group": "OH, which leaves", "length_ang": 1.77, "bond_order": 0.56, "charge": -0.91, "hydrogen_bonds_accepted": 1}, {"atoms": "Si2–Si1", "group": "SiH₃", "length_ang": 2.345, "bond_order": 0.96, "charge": 0.37, "angle_from_the_leaving_atom": 104}, {"atoms": "Si2–Si3", "group": "SiH₃", "length_ang": 2.35, "bond_order": 0.95, "charge": 0.34, "angle_from_the_leaving_atom": 100}, {"atoms": "Si2–F5", "group": "F", "length_ang": 2.067, "bond_order": 0.25, "charge": -0.67, "hydrogen_bonds_accepted": 1, "angle_from_the_leaving_atom": 172}, {"atoms": "Si2–H12", "group": "H", "length_ang": 1.481, "bond_order": 0.91, "charge": -0.16, "angle_from_the_leaving_atom": 91}], "other_changing_bonds": [{"atoms": "F5–H17", "length_ang": 1.498, "bond_order": 0.17}, {"atoms": "O7–H21", "length_ang": 1.264, "bond_order": 0.37}, {"atoms": "O8–H21", "length_ang": 1.164, "bond_order": 0.47}], "other_imaginary_modes_counted_as_real_per_cm": ["11i"]}, {"point": "intermediate 1", "what": "an adduct", "molecules": "Si₃H₈OF⁻ + H₃O⁺ + 2 H₂O", "free_energy_at_25_C_kJ_per_mol": {"ωB97M-V": 59.3, "PBE0-D3(BJ)": 58.9, "r²SCAN-D4": 52.7, "LC-ωPBE-D3(BJ)": 60.2, "CCSD(T)": 74.4, "ωB97M-V in C-PCM": 67.8}, "energy_without_thermal_terms_by_ωB97M-V_kJ_per_mol": 0.1, "centre": "Si2", "centre's_charge": 0.77, "centre's_neighbours": [{"atoms": "Si2–O4", "group": "OH, which leaves", "length_ang": 1.911, "bond_order": 0.42, "charge": -0.85, "hydrogen_bonds_accepted": 2}, {"atoms": "Si2–Si1", "group": "SiH₃", "length_ang": 2.355, "bond_order": 0.95, "charge": 0.33, "angle_from_the_leaving_atom": 90}, {"atoms": "Si2–Si3", "group": "SiH₃", "length_ang": 2.355, "bond_order": 0.95, "charge": 0.33, "angle_from_the_leaving_atom": 90}, {"atoms": "Si2–F5", "group": "F", "length_ang": 1.781, "bond_order": 0.41, "charge": -0.69, "hydrogen_bonds_accepted": 0, "angle_from_the_leaving_atom": 175}, {"atoms": "Si2–H12", "group": "H", "length_ang": 1.488, "bond_order": 0.9, "charge": -0.18, "angle_from_the_leaving_atom": 85}]}, {"point": "saddle 2", "what": "Between the two ends of its descents, Si2–O4 breaks, H16 moves from O6 to O4 and H22 moves from O8 to O6.", "unstable_mode_per_cm": "432i", "that_mode_mostly_changes": ["O6–H22", "O8–H22"], "free_energy_at_25_C_kJ_per_mol": {"ωB97M-V": 58.9, "PBE0-D3(BJ)": 58.7, "r²SCAN-D4": 51.8, "LC-ωPBE-D3(BJ)": 59.1, "CCSD(T)": 74.7, "ωB97M-V in C-PCM": 66.9}, "energy_without_thermal_terms_by_ωB97M-V_kJ_per_mol": 2.5, "note": "By ωB97M-V, with the thermal terms, it lies under a neighbouring minimum, and so is no barrier from that side.", "centre": "Si2", "centre's_charge": 0.77, "centre's_neighbours": [{"atoms": "Si2–O4", "group": "OH, which leaves", "length_ang": 1.88, "bond_order": 0.45, "charge": -0.85, "hydrogen_bonds_accepted": 2}, {"atoms": "Si2–Si1", "group": "SiH₃", "length_ang": 2.355, "bond_order": 0.95, "charge": 0.33, "angle_from_the_leaving_atom": 92}, {"atoms": "Si2–Si3", "group": "SiH₃", "length_ang": 2.357, "bond_order": 0.95, "charge": 0.33, "angle_from_the_leaving_atom": 94}, {"atoms": "Si2–F5", "group": "F", "length_ang": 1.81, "bond_order": 0.39, "charge": -0.69, "hydrogen_bonds_accepted": 0, "angle_from_the_leaving_atom": 178}, {"atoms": "Si2–H12", "group": "H", "length_ang": 1.49, "bond_order": 0.9, "charge": -0.18, "angle_from_the_leaving_atom": 90}], "other_changing_bonds": [{"atoms": "O4–H16", "length_ang": 1.55, "bond_order": 0.18}, {"atoms": "O6–H16", "length_ang": 1.027, "bond_order": 0.66}, {"atoms": "O6–H22", "length_ang": 1.273, "bond_order": 0.36}, {"atoms": "O8–H22", "length_ang": 1.156, "bond_order": 0.47}]}, {"point": "the products' complex", "molecules": "Si₃H₇F + 4 H₂O", "free_energy_at_25_C_kJ_per_mol": {"ωB97M-V": 5.9, "PBE0-D3(BJ)": 14.0, "r²SCAN-D4": 12.7, "LC-ωPBE-D3(BJ)": 11.3, "CCSD(T)": 9.8, "ωB97M-V in C-PCM": 6.7}, "energy_without_thermal_terms_by_ωB97M-V_kJ_per_mol": -48.7, "centre": "Si2", "centre's_charge": 0.72, "centre's_neighbours": [{"atoms": "Si2–O4", "group": "OH₂, which leaves", "length_ang": 2.649, "bond_order": 0.1, "charge": -0.74, "hydrogen_bonds_accepted": 1}, {"atoms": "Si2–Si1", "group": "SiH₃", "length_ang": 2.35, "bond_order": 0.97, "charge": 0.37}, {"atoms": "Si2–Si3", "group": "SiH₃", "length_ang": 2.351, "bond_order": 0.97, "charge": 0.37}, {"atoms": "Si2–F5", "group": "F", "length_ang": 1.668, "bond_order": 0.55, "charge": -0.62, "hydrogen_bonds_accepted": 0}, {"atoms": "Si2–H12", "group": "H", "length_ang": 1.481, "bond_order": 0.92, "charge": -0.15}]}], "barrier": {"at_25_C_kJ_per_mol": {"ωB97M-V": 59.3, "PBE0-D3(BJ)": 58.9, "r²SCAN-D4": 52.7, "LC-ωPBE-D3(BJ)": 60.2, "CCSD(T)": 74.7, "ωB97M-V in C-PCM": 67.8}, "range_over_the_methods_kJ_per_mol": 22.0, "that_range_as_percent_of_ωB97M-V's_barrier": 37, "by_ωB97M-V_it_runs": "from the separate reactants to intermediate 1", "its_parts_by_ωB97M-V_kJ_per_mol": {"energy_in_a_vacuum": 44.5, "the_continuum": -44.3, "zero_point_energy": 8.4, "thermal_enthalpy": -1.0, "minus_T_times_entropy": 51.7}, "the_same_rise_by_the_structures'_B3LYP-D4_kJ_per_mol": 66.3}, "rates": [{"celsius": 25, "barrier_by_ωB97M-V_kJ_per_mol": 59.3, "log10_of_the_rate_per_second_with_1_mol_per_L_of_etchant": {"ωB97M-V": 2.4, "PBE0-D3(BJ)": 2.5, "r²SCAN-D4": 3.6, "LC-ωPBE-D3(BJ)": 2.2, "CCSD(T)": -0.3, "ωB97M-V in C-PCM": 0.9}, "log10_of_the_dilute_rate_constant_from_the_separate_reactants_by_ωB97M-V_L_per_mol_s": 2.4}, {"celsius": 80, "barrier_by_ωB97M-V_kJ_per_mol": 69.7, "log10_of_the_rate_per_second_with_1_mol_per_L_of_etchant": {"ωB97M-V": 2.6, "PBE0-D3(BJ)": 2.6, "r²SCAN-D4": 3.5, "LC-ωPBE-D3(BJ)": 2.4, "CCSD(T)": 0.2, "ωB97M-V in C-PCM": 1.3}}], "net_reaction": {"about": "That bond's reaction with the neutral reagent, between separate molecules in the continuum with no explicit water, each at 1 mol/L but for water, which is pure. Against eight measured equilibria, ωB97M-V's net reactions are 28 kJ/mol (109%) too favourable for the four in which HF replaces a borate's OH, and 6 (47%) off on average for the rest. Against the NBS tables (Wagman et al., J. Phys. Chem. Ref. Data 11, Suppl. 2, 1982), ωB97M-V in SMD hydrates a lone HF 14 kJ/mol (43%) too weakly, and a water 4 kJ/mol (16%) too strongly, which by itself makes the side with HF too high.", "smiles": "F + O[SiH]([SiH3])[SiH3] >> F[SiH]([SiH3])[SiH3] + O", "free_energy_at_25_C_kJ_per_mol": {"ωB97M-V": -32.0, "PBE0-D3(BJ)": -29.0, "r²SCAN-D4": -32.1, "LC-ωPBE-D3(BJ)": -30.5, "CCSD(T)": -31.5, "ωB97M-V in C-PCM": -29.2}, "energy_without_thermal_terms_by_ωB97M-V_kJ_per_mol": -40.6}, "other_saddles_or_held_points": {"about": "These are the structures' own B3LYP-D4 energies, with no thermal terms, above the reactants' complex. None is on the paths above.", "list": [{"between": ["the reactants' complex", "an adduct"], "is_a_saddle": true, "energy_kJ_per_mol": 59.3, "changing_bonds_ang": ["Si–F 2.22", "O–H 1.45", "F–H 1.46", "O–H 1.02", "O–H 1.38", "O–H 1.09", "O–H 1.05"]}]}, "starts_in_the_search": 9540, "series": ["Si–OH, with H or SiH₃ on the centre, in which what changes is the number of SiH₃ groups on the centre", "SiH(SiH₃)₂–OH with each etchant"], "structures_ang": {"the separate cluster": ["O -0.884 -1.201 -1.616", "Si -0.354 0.138 -0.758", "Si -1.498 0.364 1.288", "Si 1.972 0.069 -0.392", "H -0.777 -2.074 -1.207", "H -0.682 1.289 -1.640", "H -1.045 1.600 1.982", "H -2.969 0.446 1.080", "H -1.213 -0.800 2.169", "H 2.719 -0.046 -1.674", "H 2.406 1.311 0.303", "H 2.326 -1.096 0.463"], "the reactants' complex": ["Si 0.296 1.012 3.057", "Si 0.052 -0.831 1.620", "Si -2.067 -0.813 0.594", "O 1.275 -0.731 0.486", "F -0.490 -0.645 -3.270", "O 1.658 1.684 -0.755", "O 0.960 -2.287 -1.645", "O -0.472 1.569 -2.339", "H 0.142 2.280 2.296", "H -0.752 0.960 4.110", "H 1.631 1.015 3.712", "H 0.184 -2.091 2.408", "H -3.125 -0.990 1.626", "H -2.302 0.482 -0.099", "H -2.195 -1.907 -0.406", "H 1.209 -1.336 -0.310", "H -0.493 0.306 -2.862", "H 1.586 0.835 -0.254", "H 1.604 2.381 -0.083", "H 1.788 -2.512 -2.096", "H 0.458 -1.737 -2.285", "H 0.312 1.657 -1.719", "H -1.260 1.699 -1.786"], "saddle 1": ["Si 0.108 -2.010 -2.700", "Si -0.091 -0.853 -0.670", "Si -1.329 1.143 -0.760", "O -1.189 -1.865 0.281", "F 1.329 0.387 -1.516", "O -0.817 -0.607 2.663", "O 2.385 1.412 0.524", "O 0.940 1.302 2.470", "H -0.167 -1.112 -3.856", "H 1.485 -2.550 -2.883", "H -0.832 -3.164 -2.812", "H 0.993 -1.040 0.322", "H -1.462 1.621 -2.165", "H -2.715 0.992 -0.224", "H -0.688 2.243 0.013", "H 0.258 0.541 2.486", "H 1.979 1.030 -0.330", "H -1.050 -1.118 1.842", "H -1.654 -0.231 2.978", "H 2.584 2.346 0.347", "H 1.602 1.339 1.514", "H -2.100 -1.933 -0.041", "H 0.431 2.129 2.516"], "intermediate 1": ["Si 1.753 2.412 -0.248", "Si 1.095 0.504 0.965", "Si -0.242 0.750 2.889", "O -0.484 0.376 -0.104", "F 2.606 0.481 1.908", "O -0.073 -0.424 -2.579", "O -1.829 -1.877 0.148", "O -1.076 -2.649 -2.098", "H 0.602 3.339 -0.462", "H 2.841 3.207 0.390", "H 2.240 2.038 -1.610", "H 1.401 -0.856 0.442", "H -0.888 -0.545 3.260", "H -1.359 1.711 2.646", "H 0.487 1.224 4.100", "H -1.071 1.148 -0.071", "H -0.192 -0.036 -1.654", "H 0.884 -0.451 -2.737", "H -1.345 -0.992 0.137", "H -1.450 -2.380 0.886", "H -1.443 -2.422 -1.126", "H -0.619 -1.736 -2.404", "H -1.838 -2.822 -2.680"], "saddle 2": ["Si -2.197 0.153 -0.515", "Si -1.027 0.549 1.490", "Si -0.440 -1.294 2.837", "O 0.622 0.580 0.586", "F -2.642 0.549 2.306", "O 1.276 -1.441 -0.862", "O 1.067 2.033 -1.631", "O 1.608 -0.142 -2.878", "H -3.149 1.267 -0.799", "H -1.361 -0.017 -1.736", "H -3.027 -1.079 -0.386", "H -0.789 1.931 1.991", "H -0.743 -1.057 4.279", "H -1.229 -2.498 2.441", "H 0.998 -1.686 2.756", "H 1.040 -0.682 -0.212", "H 1.411 0.792 -2.496", "H 1.361 0.808 1.172", "H 2.090 -1.852 -0.530", "H 0.253 2.474 -1.920", "H 0.842 1.581 -0.767", "H 1.503 -0.826 -1.952", "H 2.535 -0.144 -3.174"], "the products' complex": ["Si 1.762 2.353 -0.226", "Si 1.428 0.467 1.135", "Si -0.218 0.700 2.797", "O -0.817 0.555 -0.269", "F 2.855 0.283 1.980", "O -0.185 -0.316 -2.736", "O -1.964 -1.906 0.269", "O -0.692 -2.895 -1.959", "H 0.683 3.351 -0.003", "H 3.064 3.001 0.091", "H 1.770 1.979 -1.665", "H 1.346 -0.806 0.382", "H -1.032 -0.538 2.922", "H -1.126 1.832 2.479", "H 0.420 0.970 4.114", "H -1.385 1.339 -0.307", "H -0.598 0.326 -1.213", "H 0.767 -0.211 -2.887", "H -1.621 -0.987 0.171", "H -1.616 -2.212 1.120", "H -1.180 -2.644 -1.135", "H -0.316 -1.281 -2.553", "H -1.342 -3.360 -2.507"]}, "run_times": ["search by a learned potential (OrbMol-v2) plus a model of solvation, 4 runs (11 to 23 atoms): 17 to 1,634 s each on 16 vCPUs (AMD EPYC, Intel Xeon).", "convergence of saddles, with the descents to their ends, by B3LYP-D4 in C-PCM water, in PySCF, 4 runs (23 atoms): 177 to 647 s each on 8 vCPUs (AMD EPYC, Intel Xeon).", "relaxation of the lowest candidates by B3LYP-D4 in C-PCM water, in PySCF, 3 runs (23 atoms): 273 to 355 s each on 8 vCPUs (AMD EPYC, Intel Xeon).", "vibrations by B3LYP-D4 in C-PCM water, in PySCF, 5 runs (23 atoms): 345 to 598 s each on 16 vCPUs (AMD EPYC, Intel Xeon).", "relaxation of the lowest candidates by B3LYP-D4 in C-PCM water, in PySCF, 5 runs (2 to 12 atoms): 12 to 125 s each on 4 vCPUs (AMD EPYC).", "vibrations by B3LYP-D4 in C-PCM water, in PySCF, 5 runs (2 to 12 atoms): 7 to 205 s each on 4 vCPUs (AMD EPYC).", "search by a learned potential (OrbMol-v2) plus a model of solvation, 2 runs (2 to 3 atoms): 10 to 11 s each on 4 vCPUs (AMD EPYC).", "def2-TZVPD single points in PySCF, in four functionals in SMD water, and in ωB97M-V also in C-PCM and a vacuum, 10 runs (2 to 23 atoms): 11 to 538 s each on 4 vCPUs (AMD EPYC)."]}